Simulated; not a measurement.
{"formula": "MnPdPt2", "space_group": "I4/mmm", "property": "altermagnetism and spin splitting", "method": {"name": "r²SCAN", "program": "dft", "known_error": "Its classing of a given order agreed with a second analysis for all 137 antiferromagnets in our tests, so it is as sure as the calculated order and structure."}, "notes": ["The values leave out spin–orbit coupling.", "The remaining notes are on the crystal's structure and ground state.", "r²SCAN can give a metal moments that are too large, or that the real one lacks, and can choose the wrong order."], "caution": "The crystal's structure or ground state is in some doubt; see the notes after the results.", "structure": {"cell": {"a": 3.895, "c": 7.882}, "sites": [["Mn", "2a", 0, 0, 0], ["Pd", "2b", 0, 0, 0.5], ["Pt", "4d", 0, 0.5, 0.25]], "relaxed_in": "r²SCAN", "starting_structure": "a calculated one from the Alexandria database"}, "values": {"is_altermagnet": false, "largest_spin_moment_within_a_sphere_μB": 4.07}, "ground_state": {"method": "r²SCAN", "program": "dft", "energy_above_hull_meV_per_atom": 33, "magnetic_order": "antiferromagnetic"}, "notes_on_the_results": {"notes": ["In the calculated order, spins are parallel out to 3.90 Å, and opposed in all of the Mn–Mn pairs at 4.81 Å and in none at 5.51 Å. The real crystal's pattern can be another.", "It isn't an altermagnet, since a translation takes one spin's atoms to the other's, which makes the two spins' bands the same at every k-point. None of the orders that were searched is one.", "The remaining notes are on the crystal's structure and ground state.", "Another structure of this formula, one from Alexandria in space group P4/mmm, lies 33 meV per atom below the crystal."]}}